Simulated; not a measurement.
{"formula": "BaNiP", "space_group": "Cmce", "property": "electric field gradients and quadrupole couplings", "method": {"name": "r²SCAN", "program": "our DFT code", "known_error": "In our tests on 74 crystals, 83 quadrupole couplings of various elements lay typically 10% from the measured ones, and within 25% four times in five, though small ones can be far off."}, "notes": ["The gradients are for atoms at rest. Vzz is the tensor's principal value of largest size. A coupling is the size of eQVzz/h, for the isotope's tabulated quadrupole moment Q (Stone, IAEA, INDC(NDS)-0833, 2021).", "The gradient at Ni is less sure than the known error says. In our repeats of gradients over 0.3 × 10²¹ V/m² that passed our other checks, our DFT code's and VASP's sizes differed by over a quarter at 17 of 48 sites of Ni and 12 of 44 of Ir, against 4% of all others."], "caution": "Some of these results are doubtful; see the notes after them.", "values": {"sites": {"Ba": {"Vzz_1e21_V_per_m2": -4.3, "asymmetry": 0.77, "Vzz_axis": "along a", "isotope": "137Ba", "quadrupole_coupling_size_MHz": 24.5, "highest_NQR_line_MHz": 13.4}, "Ni": {"Vzz_1e21_V_per_m2": -3.61, "asymmetry": 0.26, "isotope": "61Ni", "quadrupole_coupling_size_MHz": 14.1, "highest_NQR_line_MHz": 7.15}, "P": {"Vzz_1e21_V_per_m2": 2.48, "asymmetry": 0.63}}}, "structure": {"cell": {"a": 9.847, "b": 7.407, "c": 7.396}, "sites": [["Ba", "8d", 0.189, 0, 0], ["Ni", "8f", 0, 0.1173, 0.3814], ["P", "8f", 0, 0.1751, 0.6737]], "relaxed_in": "r²SCAN", "starting_structure": "a guess, made by putting other elements into another crystal's structure, and relaxing or resizing it with learned potentials"}, "ground_state": {"method": "r²SCAN", "program": "our DFT code", "energy_above_hull_meV_per_atom": 0, "magnetic_order": "none"}, "notes_on_the_results": {"notes": ["At Ni and P, a coarser mesh of k-points may change the gradient by up to a quarter, or by 0.04 × 10²¹ V/m² where it is small.", "The remaining notes are on the crystal's structure and ground state.", "The ground state's bands, in r²SCAN, touch or overlap only slightly, and that functional can close a real gap."]}, "run_times": {"this_property": ["Our DFT code, r²SCAN single point with electric field gradients, 2 runs (12 atoms): 14 s (384 k-points) and 30 s (810 k-points) on 16 vCPUs (AMD EPYC)."]}}